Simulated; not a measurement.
{"material": "amorphous SiO₂/largely crystalline HfO₂ with an oxide layer of 50% Ra and 50% Zr, at 10.9×10¹⁴ cations/cm²", "family": "thinner and thicker dipole layers between amorphous silica and largely crystalline hafnia", "design": {"dopant": "Ra", "codopant": "Zr", "share": 50, "cations": 12}, "added_cations_1e14_per_cm2": {"Ra": 5.44, "Zr": 5.44}, "method": "Learned potentials made this structure. NEP89 quenched the two films, and PET-MAD relaxed them, and then, with every mass set to 25 u, melted the middle of the stack at 5000 K, held it at 3200 K for 4.5 ps, cooled it to 1400 K in 9 ps and then to 100 K, and relaxed it. r²SCAN at 500 eV (PAW, Γ point, dipole correction) then relaxed it for up to 12 steps, towards 0.12 eV/Å. Atoms tagged 0 stayed where the potentials put them, and those tagged 2 moved as one body. The undoped stacks' and crystalline oxides' values were calculated beforehand in the DFT code, with the same PAW files. A threshold shift is the vacuum step of a blank, which is the same stack with a layer of HfO₂, less this stack's. The blank's layer has as many cations as this one. What HSE06 adds to the blank is taken from a blank with eight. No cell was tested for whether bonds still join the silica to the hafnia.", "check_against_measurements": "At this dose the method failed its check. With La, Al and Y, mean shifts from the blank were 0.37 V off, where predicting no shift gives 0.29, though the three came out in the measured order. From the stack with no layer, which wasn't the check's zero, they were 0.20 V off. The measured values were interpolated or scaled from other doses, and the other elements and quantities are unchecked at this one. No measured shift was compared for Ra. No measured shift was compared for Zr.", "limits": "There is no silicon channel, gate metal or fixed charge, and the layer was put at the interface by hand. The potentials have no explicit long-range electrostatics. PET-MAD's energies favour large dipoles more than r²SCAN's do, so it probably exaggerates differences between layers. The slab's free faces can set its gap. The melt's height is fixed by an assumed volume for each oxide, which the added thickness mostly repeats.", "note": "This is one small glass. Its step scatters from glass to glass by 0.6 to 1.2 V, depending on the layer, so only the mean of many is a prediction. A state's shares are as the DFT code divides it among the atoms, and another division would give other shares.", "zero_of_the_shifts": "The blank only adds HfO₂ to HfO₂, which should shift nothing, yet its vacuum step lies 0.41 ± 0.05 V from that of the stack with no layer, for an unknown cause. So the zero of these shifts is unsure by about that much, and those from the blank were mostly more negative than the measured ones.", "threshold_shift_of_all_cells_V": {"mean": -0.946, "standard_error": 0.072, "cells": 127, "mean_from_the_stack_with_no_layer": -0.534}, "r2SCAN": {"vacuum_step_hafnia_less_silica_eV": -1.322, "slab_gap_eV": 4.115, "highest_filled_state_shares": {"O": 0.95, "Si": 0.0, "Hf": 0.04, "Ra": 0.01, "Zr": 0.0}, "lowest_empty_state_shares": {"O": 0.53, "Si": 0.01, "Hf": 0.35, "Ra": 0.07, "Zr": 0.04}, "threshold_shift_V": -0.147, "largest_force_left_eV_per_angstrom": 0.229, "dopants": {"Ra": {"effective_coordination_number": 6.37, "oxygen_bond_angstrom": 2.82, "share_of_its_oxygens_on_Si": 0.28, "share_of_its_oxygens_on_Hf": 0.48}, "Zr": {"effective_coordination_number": 5.04, "oxygen_bond_angstrom": 2.061, "share_of_its_oxygens_on_Si": 0.46, "share_of_its_oxygens_on_Hf": 0.21}}, "Si_O_Si_bridges": 43, "oxygens_on_one_Si": 10, "O_O_bonds": 0}, "structure_from_the_learned_potentials": {"cell_angstrom": [10.5, 10.5, 31.0], "elements": "O O Si O O O O O O O Si O O O Si Si O O Si Si O O Si Si O O Si O Si Si O Si Si Si Si Si O Si Si O Si O Si O O O O O Si O O O O O O Si O O O O O O O Si O O Si O O O O O O Hf Hf Hf O O O Hf O O O O O Hf O O O Hf Hf Hf O O O Hf O O O O O Hf O O O O O O O Hf O O O O Hf O Hf O O Hf Hf O O O Hf O O O O O Hf O Hf Hf Hf Hf O Hf O O O Hf O Hf O O Ra Ra Zr O O O O O O Ra O Zr O Zr Ra O O O Zr O Zr O Ra O Ra O Zr O", "tags": "101000101101001011110110100000111000111111111010111100001000001000010111221122212111221111121222212112122121221211111212211122222221111211122221111111111111111111111111111111", "positions_angstrom": [[8.534, 8.382, 10.132], [10.096, 2.97, 6.016], [2.66, 0.338, 12.077], [10.276, 7.886, 8.139], [8.275, 9.634, 7.496], [0.673, 5.413, 7.257], [8.883, 0.068, 11.226], [6.567, 9.819, 5.351], [0.907, 6.375, 9.732], [4.538, 2.978, 12.819], [7.968, 6.648, 6.365], [0.995, 5.304, 13.765], [10.433, 0.871, 7.56], [6.603, 4.826, 8.357], [4.349, 6.55, 12.724], [10.237, 1.318, 6.006], [8.988, 9.351, 15.496], [9.19, 1.885, 16.519], [10.402, 0.535, 10.875], [3.32, 3.72, 12.086], [8.426, 7.992, 5.509], [3.325, 1.251, 10.893], [7.026, 5.397, 12.642], [3.906, 7.888, 7.915], [4.89, 7.425, 11.514], [9.047, 0.356, 5.381], [1.273, 0.52, 8.391], [5.052, 3.951, 6.535], [8.095, 9.594, 5.883], [8.754, 8.41, 8.447], [7.339, 4.12, 13.561], [4.694, 8.865, 10.825], [3.198, 2.332, 9.689], [2.573, 0.771, 5.851], [4.541, 2.48, 6.986], [5.128, 10.182, 6.016], [3.508, 9.482, 11.752], [0.481, 3.953, 12.958], [7.739, 9.397, 11.305], [7.619, 8.961, 12.84], [7.258, 4.697, 9.828], [5.737, 6.12, 13.482], [1.527, 6.879, 13.691], [3.19, 3.727, 10.472], [6.396, 5.142, 11.139], [2.347, 10.496, 7.287], [3.204, 7.21, 13.722], [4.578, 6.407, 7.766], [9.489, 3.477, 10.064], [10.27, 4.375, 11.463], [8.696, 5.476, 9.869], [7.876, 3.224, 10.245], [7.896, 7.128, 7.934], [5.435, 1.147, 6.698], [3.135, 2.264, 6.19], [9.962, 4.317, 6.978], [10.232, 2.09, 10.499], [4.354, 2.448, 8.592], [2.32, 7.533, 7.676], [6.473, 6.124, 6.008], [8.878, 5.3, 6.255], [1.109, 0.936, 5.171], [4.118, 8.608, 9.349], [0.96, 6.769, 8.151], [9.624, 3.639, 8.425], [4.681, 8.892, 6.901], [5.628, 5.337, 7.158], [1.858, 1.938, 8.911], [3.78, 10.468, 5.092], [1.02, 0.296, 12.039], [10.001, 3.209, 13.993], [0.652, 10.202, 9.65], [5.901, 5.69, 23.897], [7.156, 2.188, 25.479], [8.971, 7.519, 20.363], [5.604, 2.221, 21.758], [8.624, 5.692, 24.084], [5.902, 2.188, 23.897], [5.864, 0.439, 25.854], [3.997, 7.406, 19.885], [5.862, 7.444, 25.853], [7.346, 3.989, 16.405], [0.238, 5.145, 17.243], [10.348, 9.177, 20.173], [0.609, 3.94, 25.845], [9.741, 7.44, 24.372], [8.178, 10.042, 18.802], [2.37, 6.034, 20.574], [4.373, 2.43, 20.192], [8.744, 0.23, 20.599], [0.973, 9.325, 21.857], [7.158, 9.186, 25.479], [7.762, 6.192, 21.117], [3.377, 2.191, 24.093], [5.905, 9.185, 23.895], [9.739, 3.94, 24.371], [0.61, 0.439, 25.846], [2.599, 8.723, 20.834], [8.626, 9.189, 24.085], [6.89, 3.661, 21.21], [3.007, 4.756, 18.269], [4.488, 7.443, 24.383], [8.147, 7.293, 18.502], [8.306, 7.438, 25.902], [3.051, 3.94, 25.905], [4.983, 7.471, 21.999], [5.863, 3.942, 25.854], [2.016, 3.854, 22.018], [8.304, 3.94, 25.897], [1.901, 9.189, 25.479], [9.959, 3.98, 22.141], [0.609, 7.44, 25.846], [6.882, 0.792, 21.028], [10.03, 0.39, 22.26], [6.063, 5.461, 21.766], [4.59, 4.004, 22.287], [0.666, 2.326, 21.428], [0.652, 5.684, 23.889], [7.885, 8.929, 21.399], [1.902, 5.688, 25.477], [7.158, 5.69, 25.478], [4.701, 0.374, 22.295], [1.416, 3.286, 19.719], [0.575, 10.362, 17.62], [9.74, 0.441, 24.373], [3.374, 9.192, 24.093], [3.05, 0.441, 25.908], [3.375, 5.692, 24.091], [0.649, 2.188, 23.891], [8.306, 0.439, 25.9], [4.49, 0.441, 24.384], [2.206, 7.815, 18.444], [1.866, 9.851, 19.092], [1.421, 5.949, 18.568], [5.925, 9.351, 21.729], [4.491, 3.942, 24.382], [10.35, 5.982, 19.96], [3.249, 4.076, 20.372], [4.904, 5.547, 20.118], [0.651, 9.185, 23.891], [8.622, 2.189, 24.085], [1.903, 2.19, 25.477], [3.049, 7.44, 25.906], [0.751, 5.487, 21.823], [3.31, 0.082, 18.073], [6.187, 9.597, 10.76], [2.841, 9.316, 15.691], [5.066, 5.359, 16.219], [9.146, 10.497, 17.061], [5.1, 9.983, 14.462], [9.607, 1.946, 20.109], [6.777, 10.123, 16.786], [4.874, 7.338, 18.0], [6.654, 7.716, 15.903], [6.955, 1.322, 14.521], [5.433, 1.486, 18.033], [3.465, 5.292, 12.331], [4.853, 1.539, 14.205], [1.101, 7.536, 15.078], [9.923, 6.563, 11.072], [1.42, 2.778, 16.853], [0.727, 7.406, 12.396], [4.23, 2.337, 15.848], [1.884, 3.19, 12.688], [6.587, 8.418, 17.922], [2.999, 0.763, 13.592], [6.977, 9.423, 14.774], [1.618, 0.573, 20.788], [9.224, 6.579, 15.484], [5.45, 8.951, 19.803], [8.469, 4.109, 19.102], [10.374, 7.453, 22.165], [8.134, 2.884, 14.967], [8.386, 6.282, 12.539]]}, "structure_after_r2SCAN": {"cell_angstrom": [10.5, 10.5, 31.0], "elements": "O O Si O O O O O O O Si O O O Si Si O O Si Si O O Si Si O O Si O Si Si O Si Si Si Si Si O Si Si O Si O Si O O O O O Si O O O O O O Si O O O O O O O Si O O Si O O O O O O Hf Hf Hf O O O Hf O O O O O Hf O O O Hf Hf Hf O O O Hf O O O O O Hf O O O O O O O Hf O O O O Hf O Hf O O Hf Hf O O O Hf O O O O O Hf O Hf Hf Hf Hf O Hf O O O Hf O Hf O O Ra Ra Zr O O O O O O Ra O Zr O Zr Ra O O O Zr O Zr O Ra O Ra O Zr O", "tags": "101000101101001011110110100000111000111111111010111100001000001000010111221122212111221111121222212112122121221211111212211122222221111211122221111111111111111111111111111111", "positions_angstrom": [[8.505, 8.49, 10.069], [10.096, 2.97, 6.016], [2.776, 0.472, 12.064], [10.276, 7.886, 8.139], [8.275, 9.634, 7.496], [0.673, 5.413, 7.257], [8.985, 0.067, 11.29], [6.567, 9.819, 5.351], [0.96, 6.342, 9.714], [4.62, 3.096, 12.508], [7.968, 6.648, 6.365], [0.828, 5.817, 12.89], [10.433, 0.871, 7.56], [6.603, 4.826, 8.357], [4.413, 6.745, 12.474], [10.237, 1.318, 6.006], [9.272, 9.611, 15.146], [9.548, 2.035, 16.301], [10.506, 0.46, 10.91], [3.39, 3.902, 11.894], [8.426, 7.992, 5.509], [3.294, 1.38, 10.826], [7.023, 5.525, 12.647], [3.906, 7.888, 7.915], [5.108, 7.606, 11.333], [9.047, 0.356, 5.381], [1.273, 0.52, 8.391], [5.052, 3.951, 6.535], [8.095, 9.594, 5.883], [8.754, 8.41, 8.447], [7.244, 4.301, 13.669], [4.799, 9.048, 10.7], [3.131, 2.412, 9.61], [2.573, 0.771, 5.851], [4.541, 2.48, 6.986], [5.128, 10.182, 6.016], [3.672, 9.661, 11.687], [0.55, 4.196, 12.734], [7.761, 9.486, 11.199], [7.52, 9.016, 12.698], [7.322, 4.829, 9.825], [5.705, 6.314, 13.383], [1.486, 7.384, 13.193], [3.033, 3.837, 10.314], [6.432, 5.197, 11.145], [2.347, 10.496, 7.287], [3.165, 7.495, 13.243], [4.578, 6.407, 7.766], [9.532, 3.336, 10.02], [10.279, 4.295, 11.25], [8.645, 5.75, 9.864], [7.927, 3.337, 10.235], [7.896, 7.128, 7.934], [5.435, 1.147, 6.698], [3.135, 2.264, 6.19], [9.962, 4.317, 6.978], [10.269, 1.984, 10.437], [4.354, 2.448, 8.592], [2.32, 7.533, 7.676], [6.473, 6.124, 6.008], [8.878, 5.3, 6.255], [1.109, 0.936, 5.171], [4.1, 8.706, 9.295], [0.96, 6.769, 8.151], [9.624, 3.639, 8.425], [4.681, 8.892, 6.901], [5.628, 5.337, 7.158], [1.816, 1.985, 8.816], [3.78, 10.468, 5.092], [1.137, 0.394, 12.068], [10.133, 3.678, 13.927], [0.749, 10.171, 9.661], [6.491, 5.95, 23.606], [7.746, 2.448, 25.188], [9.408, 7.842, 19.942], [6.151, 2.488, 21.437], [9.214, 5.952, 23.793], [6.492, 2.449, 23.606], [6.454, 0.699, 25.563], [4.408, 7.651, 19.588], [6.452, 7.705, 25.562], [7.609, 4.025, 16.424], [0.73, 5.322, 16.937], [10.882, 9.418, 19.928], [1.199, 4.201, 25.554], [10.33, 7.701, 24.081], [8.797, 9.896, 18.616], [2.877, 6.307, 20.369], [4.881, 2.718, 19.911], [9.252, 0.448, 20.302], [1.505, 9.591, 21.574], [7.748, 9.447, 25.188], [8.273, 6.535, 20.845], [3.966, 2.451, 23.802], [6.494, 9.446, 23.604], [10.328, 4.2, 24.08], [1.2, 0.7, 25.555], [3.122, 9.03, 20.535], [9.216, 9.45, 23.794], [7.437, 3.942, 20.963], [3.54, 4.942, 18.054], [5.078, 7.703, 24.092], [8.492, 7.323, 18.179], [8.895, 7.699, 25.611], [3.64, 4.201, 25.614], [5.502, 7.737, 21.801], [6.452, 4.203, 25.563], [2.535, 4.067, 21.747], [8.893, 4.201, 25.606], [2.491, 9.449, 25.188], [10.46, 4.225, 21.875], [1.198, 7.7, 25.555], [7.372, 1.054, 20.593], [10.547, 0.662, 21.966], [6.611, 5.739, 21.478], [5.131, 4.266, 22.007], [1.141, 2.611, 21.111], [1.242, 5.945, 23.598], [8.404, 9.203, 21.191], [2.492, 5.948, 25.186], [7.747, 5.951, 25.187], [5.28, 0.64, 22.022], [1.719, 3.877, 19.478], [0.952, 10.488, 17.293], [10.329, 0.701, 24.082], [3.964, 9.453, 23.802], [3.639, 0.701, 25.617], [3.964, 5.952, 23.8], [1.238, 2.448, 23.6], [8.895, 0.699, 25.609], [5.08, 0.701, 24.093], [2.573, 7.979, 18.201], [2.259, 10.059, 18.779], [1.863, 6.017, 18.322], [6.447, 9.581, 21.437], [5.08, 4.203, 24.091], [10.805, 6.323, 19.678], [3.791, 4.377, 20.143], [5.398, 5.838, 19.874], [1.241, 9.446, 23.6], [9.212, 2.45, 23.794], [2.493, 2.45, 25.186], [3.638, 7.701, 25.615], [1.227, 5.753, 21.504], [3.618, 0.394, 17.738], [6.254, 9.83, 10.582], [3.167, 9.243, 15.548], [5.417, 5.454, 16.037], [9.512, 10.625, 16.769], [5.323, 10.279, 14.505], [10.118, 2.136, 19.766], [7.257, 10.337, 16.691], [5.184, 7.605, 17.7], [6.974, 7.945, 15.684], [7.2, 1.515, 14.349], [5.821, 1.749, 17.703], [3.614, 5.469, 12.012], [5.076, 1.778, 13.997], [1.139, 7.779, 14.683], [10.03, 6.529, 11.104], [1.84, 2.784, 16.626], [0.645, 8.06, 11.997], [4.521, 2.726, 15.56], [1.996, 3.496, 12.69], [6.975, 8.568, 17.684], [3.178, 0.937, 13.54], [7.225, 9.673, 14.62], [2.101, 0.877, 20.442], [9.432, 6.665, 15.335], [5.946, 9.119, 19.538], [9.027, 4.369, 18.836], [10.92, 7.72, 21.907], [8.358, 3.05, 14.903], [8.429, 6.329, 12.55]]}, "run_times": ["melt and quench of 2 cells with the learned potential PET-MAD, 64 runs (174 atoms): 2,303 to 6,166 s each on 4 vCPUs (AMD EPYC, Intel Xeon).", "r²SCAN relaxation, 127 runs (174 atoms): 258 to 2,136 s each on 16 vCPUs (AMD EPYC, Intel Xeon).", "HSE06 single point, 4 runs (174 atoms): 678 to 1,135 s each on 16 vCPUs (AMD EPYC)."]}